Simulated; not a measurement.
{"defect": "a dangling bond on Si, backed by three Si (a model of the Pb1 centre)", "passivant": "F", "place": "1.1 Å into the Si from interface 2, Si(001) under SiO₂", "stack": "SiO₂ on Si(001) (model 2)", "series": ["one dangling bond's passivants (at H139, a dangling bond on Si, backed by three Si (a model of the Pb1 centre)) in a stack of SiO₂ on Si(001) (model 2), by the passivant", "F on the dangling bonds in a stack of SiO₂ on Si(001) (model 2)"], "model": "The clean cell has 257 atoms and is 12.2 × 12.2 Å in the plane. It repeats 18 Å of Si and 12 Å of amorphous SiO₂, with no vacuum. In the plane the Si has r²SCAN's lattice constant (a = 5.444 Å). The film is one small, fully bonded network of about 2.2 g/cm³, which stands in for the glass. The channel's atoms with one, two and three bonds to O number 5, 4 and 3 at interface 1, and 3, 4 and 5 at interface 2. The cell is one of 48 networks that were annealed by switching bonds under a model of springs, with six H atoms on chosen sorts of site. The learned potential PET-MAD relaxed the lowest, and r²SCAN chose among eight for a low energy, a clean gap, a small field in the channel and a usual density. The cell was aged until 47 anneals and pushes with PET-MAD proposed nothing that r²SCAN put 0.01 eV lower. r²SCAN then relaxed its atoms and its period. A real interface has many local structures, and this is only one.", "method": "Plane-wave PAW DFT in our DFT code, with waves that fade out about a cutoff of 510 eV and end at 561, the one k-point (¼, ¼, ¼) and 0.01 eV of Gaussian smearing. The meta-GGA r²SCAN and the screened hybrid HSE06 each relaxed all the atoms, at a fixed lattice. The learned potential PET-MAD, which knows no charge, relaxed 12 starts of the bare defect and 40 with the passivant, and proposed their forms. Rough neutral single points, and then the relaxed states' orbitals, suggested which charges could be stable with the Fermi level between about -1.6 and 2.7 eV on HSE06's scale below. No charge past ±4 was tried, nor past ±2 in a cell that differs from the clean one only by an O atom or an added H. r²SCAN relaxed the likeliest forms, and any that were built by rule, with the charge +1, 0 or −1 when bare and 0 with the passivant. In each charge that the passivated one held, it also relaxed any new form among the lowest two that another learned potential found from those forms and 32 or more distortions. For the passivated defect that search had two rounds, whose starts and forms are counted together, repeats included. The second had more and other distortions, and handed up to twice as many forms to r²SCAN. HSE06 relaxed the lowest of them, and further starts. Each charge's lowest state was then solved again with a free spin and a search for lower electronic states. A charge counts only if it stays at the defect, and its periodic images are removed by this study's own solution of Komsa and Pasquarello's model for layered dielectrics. The single points are only of the charges that HSE06 holds. So small a cell can't show a shallow level. A layer's band edges are calculated apart, in the same functional on a k-mesh, and lined up by the potential at its inner atoms. They are the bulk material's, and lack a thin layer's confinement, though a monolayer's are those of the lone sheet. A crystal's have r²SCAN's shift from spin–orbit coupling, which nothing else has, and a glass's lie in the tails of its bands. No energy has vibrations or temperature.", "known_errors": "Against 10 measured activation energies of H₂'s reaction with dangling bonds and of the H's loss, with zero-point terms, HSE06 was 0.35 eV off on average (16% of their size). That missed our marks, but beat predicting no change between like cases. The others' mean misses were: HISS 0.36 eV (17%), r²SCAN 0.39 eV (18%). At the Si and Ge of a channel, its barriers counted from H₂ in the gas were on average 0.33 eV too low (21%), and its energies to free an H atom 0.48 eV too high (18%). Some of the measured barriers count from H₂ dissolved in the oxide, which could move that first error by 0.1 eV (6%) either way. Those are all in Si, SiGe, SiC or SiO₂, and no other material's, passivant's or step's energy was checked. r²SCAN's anharmonic X–H stretches were on average 2.6% from 12 measured ones, some of them on free surfaces. That failed our check, as it did no better between like cases than predicting no change. Against 10 measured levels of dangling bonds at Si and SiC under SiO₂, HSE06 was 0.58 eV off on average (28% of the gap). That failed our check, as it did no better between like cases than predicting no change. On Si its +1/0 levels were on average 0.31 eV too low (28%), and its 0/−1 levels 0.13 eV too high (12%). On SiC those of a C adatom over a second-layer C, which may not be the measured centre, were 2.01 eV too high (62%). Against 46 measured levels of main-group defects in bulk crystals, placed in the middle of such stacks' channels, HSE06 gave a value for 43, and was 0.13 eV off on average (7% of the gap). That missed our marks, but beat predicting no change between like cases. Against 24 measured levels of transition metals placed likewise, HSE06 was 0.18 eV off on average (13% of the gap). That passed our check. Against 9 measured levels in insulators, which are less surely assigned, HSE06 gave a value for 7, and was 0.54 eV off on average (8% of the insulator's calculated gap), mostly too low. That missed our marks, but beat predicting no change between like cases. Against 36 measured valence offsets at insulators, HSE06 was 0.73 eV off on average (36% of their size), mostly too low. That missed our marks, but beat predicting no change between like cases. HSE06's isotropic hyperfine couplings were a median of 22% from 9 measured ones. That missed our marks, but beat predicting no change between like cases. This stack's HSE06 barrier for holes from Si into amorphous SiO₂, as a mean over its interfaces, is 0.73 eV (16%) under the median of 4 laboratories' measurements. This stack's HSE06 barrier for electrons from the valence edge of Si into amorphous SiO₂, as a mean over its interfaces, is 0.51 eV (12%) under the median of 2 laboratories' measurements. A 4×4 k-mesh moved r²SCAN's formation energies of seven defects by up to 0.03 eV (about 1%) in a stack on Si that is 12 Å wide, and a Si vacancy's by 0.18 eV (about 5%) in one of 11 Å. The search for forms had one round unless the method says two, and it can miss a lower one, above all in a glass. After one round, a harder search put some charge over 0.1 eV lower in r²SCAN in 18 of 70 random defects, by 0.55 eV on average (19% of those formation energies) and up to 1.3. After two, a third round did so in 8 of 50 others, by 0.47 eV on average (23% of those formation energies) and up to 1.0. A state with fewer than two unpaired electrons had our DFT code's light search for lower electronic states, and its standard one lowered none of 180 such states. In 139 defects, VASP's r²SCAN levels on the same structures differed by 0.02 eV on average (0.8% of the first layer's HSE06 gap). In 73 cases drawn at random, a wider search from another seed found a passivated form over 0.1 eV lower in r²SCAN for 21, by up to 3.44 eV (74% of its binding energy). In 69 cases, VASP's r²SCAN binding energy on the same structures differed by 0.03 eV on average (0.5%).", "notes": ["The stack was built round an H atom at this site, so a larger passivant may have less room than one that was there as the insulator grew.", "In each charge the search preferred forms in which the passivant stays as a cap on that atom. One with other bonds can be lower.", "The lone interstitial: In HSE06's charge +1 it brings the new bonds Si74–F258 and Si85–F258. In HSE06's charge −1 it brings the new bond Si54–F258.", "With the passivant: No other charge was run, as no form had an orbital at the defect that could take one in that range. This cell can't show a shallow level.", "The interstitial F that some binding energies count from isn't at the named place in every charge. In HSE06 its charge −1 lies 8.9 Å into the Si."], "conventions": "Edges, levels and orbitals count from each functional's own valence edge of Si, where that layer comes nearest to the bare defect, though a lone interstitial inside that layer counts from the edge at its own place. A built-in field makes that edge vary with depth, which moves any energy that changes the charge. A binding energy is what it takes to remove the passivant, and a reaction energy is negative where passivation gives energy off. An energy at an edge or at mid-gap has the Fermi level there in Si, and each defect in its lowest held charge. Atoms keep their numbers in the clean stack, added ones follow those, and z runs across the layers. Each near atom is at its periodic image nearest the defect, so a bond may cross the cell's edge. An IAO charge is an atom's charge in our DFT code's intrinsic atomic orbitals.", "band_edges_eV": {"HSE06": {"Si": {"valence": 0.0, "conduction": 1.13}, "amorphous SiO₂": {"valence": -3.73, "conduction": 3.74}}, "HISS": {"Si": {"valence": 0.0, "conduction": 1.41}, "amorphous SiO₂": {"valence": -4.26, "conduction": 4.29}}, "TASK": {"Si": {"valence": 0.0, "conduction": 1.0}, "amorphous SiO₂": {"valence": -3.58, "conduction": 4.91}}, "r²SCAN": {"Si": {"valence": 0.0, "conduction": 0.76}, "amorphous SiO₂": {"valence": -3.15, "conduction": 3.21}}, "G₀W₀ from HSE06, in the bulk crystal, on HSE06's scale, with no like correction to the defect's levels": {"known_error": "G₀W₀'s edges aren't shown to be better than the hybrids'. It has no vertex terms or vibrations, its gap of Si is 1.41 eV, or 26% over the 1.12 measured at room temperature, and a start from r²SCAN made seven crystals' gaps 6 to 15% narrower.", "Si": {"valence": -0.55, "conduction": 0.86}}}, "binding_energy_eV": {"against a free F atom": {"with both in charge 0": {"HSE06": 5.39, "HISS": 5.51, "r²SCAN": 5.57}, "at the valence edge": {"HSE06": 5.34, "HISS": 5.36, "r²SCAN": 5.57}, "at mid-gap": {"HSE06": 5.39, "HISS": 5.51, "r²SCAN": 5.57}, "at the conduction edge": {"HSE06": 5.38, "HISS": 5.51, "r²SCAN": 5.57}}, "against interstitial F, as found at one place 7.2 Å into the Si": {"at the valence edge, where HSE06 gives that the charge +1": {"HSE06": 2.24, "r²SCAN": 2.51}, "at mid-gap, where HSE06 gives that the charge +1": {"HSE06": 2.86, "r²SCAN": 2.89}, "at the conduction edge, where HSE06 gives that the charge −1": {"HSE06": 2.7, "r²SCAN": 2.78}}}, "reaction_energy_at_mid-gap_eV": {"exchanging atoms with F₂ molecules": {"HSE06": -4.61, "HISS": -4.86, "r²SCAN": -4.71}, "from HF, giving off 1/2 H₂": {"HSE06": -1.71, "HISS": -1.82, "r²SCAN": -1.9}}, "effect on the gap of Si": {"bare, it has a deep level in the gap; with the passivant, it is neutral across the gap": ["HSE06", "HISS"], "bare, it is neutral across the gap; with the passivant, it is neutral across the gap": ["r²SCAN"]}, "lowest_held_charges_as_the_Fermi_level_rises_through_that_gap": {"bare": {"HSE06": ["+1", "0", "−1"], "HISS": ["+1", "0"], "TASK": ["0", "−1"], "r²SCAN": ["0"]}, "passivated": {"HSE06": ["0"], "HISS": ["0"], "r²SCAN": ["0"]}}, "charge_transition_levels_eV": {"bare": {"+1/0": {"HSE06": 0.06, "HISS": 0.15, "TASK": -0.22, "r²SCAN": -0.17}, "0/−1": {"HSE06": 1.12, "HISS": 1.46, "TASK": 0.95, "r²SCAN": 0.86}}, "passivated": "No deep level was found."}, "agreement_of_the_functionals": {"spread_of_the_binding_energy_at_mid-gap": "0.18 eV, or 3% of HSE06's binding energy", "all_give_the_reaction_with_the_elements_one_sign": true, "all_give_one_effect_on_the_gap": false}, "bare_at_mid-gap_in_HSE06": [{"charge": "0", "net_spin_moment_mu_B": 1, "atoms": [{"atom": "Si10", "bonds_angstrom": {"Si11": 2.329, "Si20": 2.347, "Si6": 2.397}, "bond_angles_degrees": [105.3, 110.1, 116.3], "iao_charge": -0.1, "iao_charge_in_the_clean_stack": 0.03}], "largest_move_of_a_host_atom_angstrom": {"within 5 Å": 0.12, "beyond": 0.1}, "hirshfeld_spins": {"Si10": 0.57}, "hyperfine_couplings_MHz": [{"atom": "Si10", "isotope": "Si-29", "isotropic": -310.4, "principal_values": [-455.8, -238.7, -236.7]}, {"atom": "Si29", "isotope": "Si-29", "isotropic": -30.5, "principal_values": [-40.5, -26.0, -24.9]}, {"atom": "Si27", "isotope": "Si-29", "isotropic": -31.3, "principal_values": [-40.1, -28.1, -25.8]}, {"atom": "Si11", "isotope": "Si-29", "isotropic": 12.4, "principal_values": [8.9, 13.1, 15.2]}], "localised_orbitals": [{"eV": -0.13, "spin": "up", "filling": 1.0, "share_on_the_near_atoms": 0.61, "largest_shares": {"Si10": 0.3, "Si29": 0.05, "Si27": 0.05, "Si20": 0.05}}, {"eV": 1.39, "spin": "down", "filling": 0.0, "share_on_the_near_atoms": 0.56, "largest_shares": {"Si10": 0.29, "Si27": 0.05}}], "included_correction_for_periodic_images_eV": 0.0}], "passivated_in_HSE06": [{"charge": "0", "net_spin_moment_mu_B": 0, "atoms": [{"atom": "F258", "bonds_angstrom": {"Si10": 1.618}, "iao_charge": -0.54}, {"atom": "Si10", "bonds_angstrom": {"F258": 1.618, "Si20": 2.341, "Si11": 2.35, "Si6": 2.445}, "bond_angles_degrees": [97.6, 106.7, 107.0, 112.4, 114.9, 117.9], "iao_charge": 0.54, "iao_charge_in_the_clean_stack": 0.03}], "new_bonds_angstrom": {"Si10–F258": 1.62}, "largest_move_of_a_host_atom_angstrom": {"within 5 Å": 0.09, "beyond": 0.04}, "included_correction_for_periodic_images_eV": 0.0, "near_atoms_angstrom": {"Si10": [-0.55, -0.31, 0.51], "F258": [0.55, 0.31, -0.51], "Si20": [-0.76, 1.57, 1.9], "Si11": [0.33, -2.04, 1.83], "O185": [1.21, -1.8, -1.84], "Si6": [-2.65, -1.14, -0.43], "O178": [-1.82, 1.72, -1.79], "O217": [0.16, 0.44, -3.13], "Si174": [1.41, -0.63, -2.96], "Si125": [-0.71, 1.81, -2.99], "O227": [-2.68, -1.44, -2.04], "Si169": [-0.83, 3.52, 0.65], "O212": [3.43, 1.0, 1.28], "O193": [2.75, 0.23, -2.62], "O137": [-3.86, -0.17, 0.06], "O138": [-3.07, -2.51, 0.3], "O232": [0.18, 3.14, -2.7], "Si27": [-2.73, 1.09, 3.02], "Si29": [-1.46, -2.63, 3.19]}}], "run_times": ["r²SCAN relaxation in our DFT code, 24 runs (256 to 258 atoms): 60 to 259 s each on 16 vCPUs (AMD EPYC).", "search of the defect's forms with the learned potential PET-MAD, 5 runs (256 to 258 atoms): 194 to 534 s each on 16 vCPUs (AMD EPYC, Intel Xeon).", "r²SCAN single point with a search for lower states in our DFT code, 6 runs (256 to 258 atoms): 96 to 199 s each on 16 vCPUs (AMD EPYC).", "r²SCAN rough single points on the proposed forms in our DFT code, 7 runs (256 to 258 atoms): 19 to 96 s each on 16 vCPUs (AMD EPYC, AMD EPYC 9755, Intel Xeon 6975P-C).", "HSE06 relaxation in our DFT code (257 atoms): 22 s on one H200.", "HSE06 single point with a search for lower states in our DFT code, 3 runs (256 to 257 atoms): 34 to 37 s each on one H200.", "HSE06 relaxation in our DFT code, 7 runs (256 to 258 atoms): 242 to 648 s each on 16 vCPUs (AMD EPYC).", "HSE06 single point with a search for lower states in our DFT code, 2 runs (256 to 257 atoms): 34 to 35 s each on one H100.", "HISS single point with a search for lower states in our DFT code, 3 runs (256 to 257 atoms): 46 to 61 s each on one H200.", "HISS single point with a search for lower states in our DFT code, 2 runs (256 to 257 atoms): 52 s each on one H100.", "TASK single point with a search for lower states in our DFT code, 4 runs (256 to 257 atoms): 111 to 187 s each on 16 vCPUs (AMD EPYC).", "r²SCAN relaxation in our DFT code, 2 runs (257 atoms): 12 to 13 s each on one H100.", "relaxations with a learned potential, and not DFT, 6 runs (257 to 258 atoms): 4 to 11 s each on one shared H100.", "r²SCAN single point with a search for lower states in our DFT code (257 atoms): 12 s on one H100.", "HSE06 relaxation in our DFT code (257 atoms): 15 s on one H100.", "HSE06 single point with a search for lower states in our DFT code, 3 runs (258 atoms): 489 to 663 s each on 32 vCPUs (AMD EPYC)."]}